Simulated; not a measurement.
{"formula": "Cs3Zr7BCl20", "space_group": "R-3c", "property": "effective masses", "method": {"name": "r²SCAN+rVV10 without spin–orbit coupling or phonons, as the bare bands' conductivity masses, averaged over each edge's carriers at 300 K", "program": "The DFT code and BoltzTraP2 26.3.1"}, "notes": ["A carrier's mass is the harmonic mean over directions.", "The distance to the next band is the least at one k-point, among the states within 0.1 eV of the edge.", "A density-of-states mass gives the effective density of states at 300 K, and can lie under the conductivity mass where a band isn't parabolic.", "Values are capped at 50 mₑ. A heavier mass is only rough, and the interpolation's noise can make it far too light.", "Coordinates of k are in the reciprocal axes of the conventional cell.", "The remaining notes are on the crystal's structure and ground state.", "The gap of a halide in r²SCAN+rVV10 is typically 25 to 35% too narrow, by our tests."], "caution": "Some of these results are doubtful; see the notes after them.", "values": {"electron_mass_mₑ": 18, "electron_masses_by_direction_mₑ": {"in the ab plane": 14, "along c": "over 50"}, "electron_density_of_states_mass_mₑ": 13, "effective_density_of_conduction_states_at_300_K_per_cm3": 1.2e+21, "conduction_bottom_at": "zone-boundary point k = (0, 0.5, 1)", "distance_to_the_next_conduction_band_eV": 0.0, "hole_mass_mₑ": 7.7, "hole_masses_by_direction_mₑ": {"in the ab plane": 8.3, "along c": 6.6}, "hole_density_of_states_mass_mₑ": 6.7, "effective_density_of_valence_states_at_300_K_per_cm3": 4.4e+20, "valence_top_at": "Γ", "distance_to_the_next_valence_band_eV": 0.0}, "structure": {"cell": {"a": 12.672, "c": 34.634}, "sites": [["Cs", "18d", 0.5, 0, 0], ["Zr", "6a", 0, 0, 0.25], ["Zr", "36f", 0.0061, 0.1512, 0.0386], ["B", "6b", 0, 0, 0], ["Cl", "12c", 0, 0, 0.179], ["Cl", "18e", 0.1871, 0, 0.25], ["Cl", "18e", 0.6535, 0, 0.25], ["Cl", "36f", 0.006, 0.1655, 0.9152], ["Cl", "36f", 0.0056, 0.4941, 0.1664]], "relaxed_in": "r²SCAN+rVV10", "starting_structure": "a measured one from the Crystallography Open Database"}, "ground_state": {"method": "r²SCAN+rVV10", "program": "dft", "energy_above_hull_meV_per_atom": 1, "magnetic_order": "none"}, "notes_on_the_results": {"notes": ["Electrons, whose edge lies at the zone-boundary point k = (0, 0.5, 1): 13.6 mₑ in the ab plane and 60 along c, with a harmonic mean of 18.4. Their density-of-states mass, with all bands and valleys, is 13.0 mₑ. At the edge's own wavevector, the next band lies 0.03 eV higher. Among the states within 0.1 eV of the edge, that vertical distance falls to zero.", "A check of the slopes at some points suggests that the interpolation makes the holes about 13% too heavy."], "on_the_method": {"known_error": "We have no test on bands as narrow as its electrons' and holes', whose masses depend strongly on the functional, and whose real carriers often hop as small polarons."}}, "run_times": {"this_property": ["r²SCAN+rVV10 single point with band energies, 6 runs (62 atoms, 2×2×2 k-mesh): from 13 s (bands at 9 k-points) to 7.8 min (bands at 320 k-points) on 16 vCPUs, summing to 18 min.", "BoltzTraP2, band interpolation and Boltzmann transport (62 atoms, 12 bands, 58 irreducible k-points): 3 s on 4 vCPUs (AMD EPYC).", "Together these used 4.8 vCPU-hours."]}}